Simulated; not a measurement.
{"formula": "LuIr2", "space_group": "Fd-3m", "property": "relaxed structure and formation energy", "method": {"name": "r²SCAN", "program": "our DFT code", "known_error": "On alloys and other crystals with few anions or none in our tests, it missed measured formation enthalpies by 0.05 eV per atom and volumes by 1.5% on average. Its competing phases and elements may have used one too. Put on one zero, their energies agreed within 0.13 meV per atom in nine of ten, but about one magnetic run in fifty ended in another state."}, "notes": ["A learned potential took the relaxation's first steps, and DFT finished it. No distortion of lower symmetry was looked for, except any that an order of spins or orbitals brings, so the crystal may be unstable against one.", "The values with spin–orbit coupling rest on a further run, with no atom moved. All the others leave it out. In our tests on six compounds, our DFT code and VASP differed by 0.01 eV per atom on average in the coupling's effect on the formation energy.", "The hull is built from a list of measured and predicted phases of these elements, in the same method. Most of those were relaxed by a learned potential and then loosely by DFT, which in a few left the potential's cell as it was.", "In our tests the cohesive energies of 22 transition metals missed by 0.4 eV per atom on average, and a compound carries its elements' errors in proportion.", "The states at the Fermi level are averaged over about 0.1 eV.", "The formation energy is relative to hcp Lu (ferromagnetic in r²SCAN, unlike the real metal; the moments lower it by about 25 meV per atom) and fcc Ir.", "A real form can lie above another if it is made at high pressure or temperature. DFT can also misrank two forms, as r²SCAN puts rutile above anatase, and hcp Co above bcc."], "values": {"formation_energy_eV_per_atom": -0.875, "energy_above_hull_meV_per_atom": 21, "cohesive_energy_eV_per_atom": 7.07, "band_gap_eV": 0.0, "states_at_fermi_level_per_eV_per_atom": 0.55, "unenhanced_sommerfeld_coefficient_mJ_per_K2_per_mol_of_atoms": 1.31, "density_g_per_cm3": 17.88, "volume_Å3_per_atom": 17.32, "magnetic_order": "none", "formation_energy_with_spin_orbit_eV_per_atom": -0.893, "band_gap_with_spin_orbit_eV": 0.0, "states_at_fermi_level_with_spin_orbit_per_eV_per_atom": 0.68, "dimensions_of_bonding": 3, "is_polar": false, "nearest_neighbours_Å": {"Ir–Ir": 2.64, "Lu–Ir": 3.09}, "neighbours": {"Lu": "12 Ir at 3.09 Å and 4 Lu at 3.23 Å", "Ir": "6 Ir at 2.64 Å and 6 Lu at 3.09 Å [icosahedron]"}, "lowest_mixture_of_other_formulas": [{"formula": "LuIr3", "space_group": "P6_3/mmc", "share_of_atoms": 0.667, "formation_energy_eV_per_atom": -0.63, "structure_is_by_analogy": true}, {"formula": "LuIr", "space_group": "Pm-3m", "share_of_atoms": 0.333, "formation_energy_eV_per_atom": -1.013, "structure_is_from": "the Materials Project"}], "energy_above_that_mixture_meV_per_atom": -117}, "measured": ["Measured at an unlisted temperature: a = 7.453 Å (Takano et al., Solid State Communications 61, 611, 1987; COD 1522985). The relaxed volume is 0.4% larger.", "The measured superconducting critical temperature is 2.47 K (quoted by Górnicka et al., Scientific Reports, 2023).", "Measured: band gap 0 eV (C15, a metal, no gap).", "Measured: volume 17.18 Å³/atom (diffraction).", "Measured: volume 17.25 Å³/atom (diffraction)."], "structure": {"origin_choice": 2, "cell": {"a": 7.463}, "sites": [["Lu", "8a", 0.125, 0.125, 0.125], ["Ir", "16d", 0.5, 0.5, 0.5]], "relaxed_in": "r²SCAN", "before_relaxation": {"source": "a measured one from the Crystallography Open Database", "space_group": "Fd-3m", "origin_choice": 2, "cell": {"a": 7.453}, "sites": [["Lu", "8a", 0.125, 0.125, 0.125], ["Ir", "16d", 0.5, 0.5, 0.5]]}}, "notes_on_the_results": {"notes": ["The crystal lies 21 meV per atom above another structure of this formula, one from OQMD in space group P6_3/mmc. That structure has a formation energy of −0.896 eV per atom and 17.3 Å³ per atom, and is listed with 12 atoms in its primitive cell. On its own mesh of k-points, that structure's gap is zero in r²SCAN.", "The relaxed crystal is itself among the listed phases, one from the Materials Project, and the Materials Project or the COD lists a sample in its space group.", "No lower state came from starting with parallel spins."]}, "run_times": {"relaxation_and_ground_state": ["Our DFT code, r²SCAN single point, 5 runs (6 atoms): from 3 s (7×7×7 k-mesh, light settings) to 4 s (7×7×7 k-mesh, spin-polarised, light settings) on 4 vCPUs (AMD EPYC), summing to 19 s.", "Our DFT code, r²SCAN relaxation (6 atoms, 7×7×7 k-mesh, 4 steps): 4 s on 4 vCPUs (AMD EPYC).", "Our DFT code, r²SCAN single point with band energies (6 atoms, 432 k-points, bands at 83 k-points): 6 s on 4 vCPUs (AMD EPYC).", "Our DFT code, r²SCAN single point with density of states (6 atoms, 6×6×6 k-mesh, 12×12×12 k-mesh for the density of states): 5 s on 4 vCPUs (AMD EPYC).", "Our DFT code, r²SCAN+SOC single point with density of states (6 atoms, 6×6×6 k-mesh, 12×12×12 k-mesh for the density of states): 9 s on 16 vCPUs (AMD EPYC).", "Together these used 4.7 vCPU-minutes."]}}